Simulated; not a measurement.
{"formula": "Sr2Cu3AuGe4", "space_group": "P-4m2", "property": "Mössbauer parameters", "of": {"nucleus": "197Au"}, "method": {"name": "r²SCAN", "program": "dft", "known_error": "Those of linear gold(I) were 11 to 38% too small, and those of square-planar gold(III) up to 1.9 mm/s off, most of all where the measured one is near zero."}, "notes": ["Spin–orbit coupling is left out, which can move the gradients at and beside Au. In our tests it moved some heavy elements' by next to nothing, and Bi's in Bi₂Se₃ by over half.", "The line was fitted to shifts from −1.47 to +2.45 mm/s, so one outside that range may be further off."], "structure": {"cell": {"a": 4.309, "c": 10.298}, "sites": [["Sr", "2g", 0, 0.5, 0.2516], ["Cu", "1a", 0, 0, 0], ["Cu", "2g", 0, 0.5, 0.6239], ["Au", "1b", 0.5, 0.5, 0], ["Ge", "1c", 0.5, 0.5, 0.5], ["Ge", "1d", 0, 0, 0.5], ["Ge", "2g", 0, 0.5, 0.8631]], "relaxed_in": "r²SCAN", "starting_structure": "a calculated one from the Alexandria database"}, "values": {"sites": {"Au": {"isomer_shift_mm_per_s": null, "quadrupole_splitting_mm_per_s": -0.13, "Vzz_1e21_V_per_m2": -1.21, "asymmetry": 0, "Vzz_axis": "along c"}}}, "ground_state": {"method": "r²SCAN", "program": "dft", "energy_above_hull_meV_per_atom": 53, "magnetic_order": "none"}, "notes_on_the_results": {"notes": ["The parameters are for atoms at rest. Velocities are for the γ ray of 77.3 keV. The splitting has the sign of eQVzz, for the ground level's tabulated quadrupole moment Q of +547 mb (Stone, IAEA, INDC(NDS)-0833, 2021).", "At Au the isomer shift comes out as +2.97 mm/s.", "At Au, a coarser mesh of k-points changes the quadrupole splitting by 0.03 mm/s.", "By Löwdin's projections in the DFT code, Au's d orbitals hold 9.56 electrons, and dxy + dx²−y² − (dxz + dyz)/2 − dz² is +0.02, with z along the axis of Vzz. These counts move charge from anions to cations, so they compare only between sites with like neighbours, and to about 0.03 electron. A positive imbalance makes Vzz more positive, but uneven p orbitals, which aren't counted, often outweigh it.", "The isomer shift is against a source in Pt, from the density at the nucleus by a straight line that is fitted to the measured shifts of 12 sites. It misses those by nearly a fifth of their range, so the shift isn't given as a value."]}, "run_times": {"this_property": ["r²SCAN single point with electric field gradients (10 atoms, 2,048 k-points): 2.2 min on 4 vCPUs (Intel Xeon).", "r²SCAN single point with electric field gradients on a coarser k-mesh as a check (10 atoms, 968 k-points): 1.9 min on 4 vCPUs (Intel Xeon).", "r²SCAN single point (10 atoms, 486 k-points): 55 s on 4 vCPUs (AMD EPYC).", "Together these used 20 vCPU-minutes."]}}